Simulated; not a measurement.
{"formula": "CaGa2As2", "space_group": "P2/m", "property": "relaxed structure and formation energy", "method": {"name": "r²SCAN", "program": "dft", "known_error": "On compounds other than oxides and halides in our tests, it missed measured formation enthalpies by 0.06 eV per atom and volumes by 1.6% on average. Its competing phases and elements may have used any of our builds. Put on one zero, their energies agreed within 0.13 meV per atom in nine of ten, but about one magnetic run in fifty ended in another state."}, "notes": ["A learned potential took the relaxation's first steps, and DFT finished it. No distortion of lower symmetry was looked for, except any that an order of spins or orbitals brings, so the crystal may be unstable against one.", "The hull is built from a list of measured and predicted phases of these elements, in the same method. Most of those were relaxed by a learned potential and then loosely by DFT, which in a few left the potential's cell as it was.", "A label such as Ca1 counts that element's sites, in the structure's order.", "The formation energy is relative to fcc Ca, α-Ga and black As (not its usual form)."], "caution": "Some of these results are doubtful; see the notes after them.", "structure": {"cell": {"a": 9.377, "b": 3.984, "c": 12.282, "beta": 95.42}, "sites": [["Ca", "1a", 0, 0, 0], ["Ca", "1g", 0.5, 0, 0.5], ["Ca", "2n", 0.2041, 0.5, 0.2739], ["Ga", "2m", 0.1095, 0, 0.5618], ["Ga", "2m", 0.3969, 0, 0.0544], ["Ga", "2n", 0.1899, 0.5, 0.8229], ["Ga", "2n", 0.3942, 0.5, 0.7171], ["As", "2m", 0.0403, 0, 0.7568], ["As", "2m", 0.4435, 0, 0.2585], ["As", "2n", 0.2343, 0.5, 0.0263], ["As", "2n", 0.2644, 0.5, 0.5269]], "relaxed_in": "r²SCAN", "before_relaxation": {"source": "a guess, made by putting other elements into another crystal's structure, and relaxing or resizing it with learned potentials", "space_group": "P2/m", "cell": {"a": 9.392, "b": 3.988, "c": 12.294, "beta": 95.35}, "sites": [["Ca", "1a", 0, 0, 0], ["Ca", "1g", 0.5, 0, 0.5], ["Ca", "2n", 0.2002, 0.5, 0.2778], ["Ga", "2m", 0.1089, 0, 0.5617], ["Ga", "2m", 0.3966, 0, 0.0549], ["Ga", "2n", 0.1916, 0.5, 0.8244], ["Ga", "2n", 0.3965, 0.5, 0.7191], ["As", "2m", 0.0427, 0, 0.7577], ["As", "2m", 0.4412, 0, 0.2587], ["As", "2n", 0.2344, 0.5, 0.0279], ["As", "2n", 0.2647, 0.5, 0.5298]]}}, "values": {"formation_energy_eV_per_atom": -0.77, "energy_above_hull_meV_per_atom": 8, "cohesive_energy_eV_per_atom": 3.47, "band_gap_eV": 0.8, "gap_is_direct": true, "least_direct_gap_eV": 0.8, "density_g_per_cm3": 4.79, "volume_Å3_per_atom": 22.84, "magnetic_order": "none", "dimensions_of_bonding": 3, "is_polar": false, "nearest_neighbours_Å": {"Ga–Ga": 2.41, "Ga–As": 2.49, "Ca–As": 2.96}, "neighbours": {"Ca1 and Ca2": "6 As at 2.96 to 3.05 Å [CaAs₆ octahedron, angles 83 to 97°]", "Ca3": "6 As at 3.02 to 3.11 Å [CaAs₆ octahedron, angles 78 to 101°]", "Ga1, Ga2, Ga3 and Ga4": "1 Ga at 2.41 to 2.45 Å and 3 As at 2.49 to 2.54 Å [GaAs₃, with angles of 101 to 111°]", "As1, As2, As3 and As4": "3 Ga at 2.49 to 2.54 Å and 3 Ca at 2.96 to 3.11 Å"}, "shortest_distances_of_other_pairs_Å": {"Ca–Ga": 3.54, "Ca–Ca": 3.98}, "lowest_mixture_of_other_formulas": [{"formula": "CaGaAs", "space_group": "Cmcm", "share_of_atoms": 0.6, "formation_energy_eV_per_atom": -0.956, "structure_is_by_analogy": true}, {"formula": "GaAs", "space_group": "F-43m", "share_of_atoms": 0.4, "formation_energy_eV_per_atom": -0.454, "structure_is_from": "the Materials Project"}], "energy_above_that_mixture_meV_per_atom": -14}, "measured": ["Measured on CaGa2As2 (trigonal): density 4.793 g/cm³ (200 K, calculated from X-ray cell)."], "notes_on_the_results": {"notes": ["Through their 6 As, Ca1 and Ca2 each share edges with 6 Ca and 6 Ga, and corners with 6 Ga. Through its 6 As, Ca3 shares edges with 6 Ca and 4 Ga, and corners with 10 Ga. Through its 3 As, Ga1 shares an edge with 1 Ca, and corners with 7 Ca and 6 Ga (Ga–As–Ga 94 to 104°). Through their 3 As, Ga2 to Ga4 each share edges with 3 Ca, and corners with 3 Ca and 6 Ga (Ga–As–Ga 94 to 105°).", "The crystal lies 8 meV per atom above another structure of this formula, one built by analogy with a form of CaGa₂P₂, in space group P6_3/mmc. That structure has a formation energy of −0.777 eV per atom and 22.9 Å³ per atom, and is listed with 10 atoms in its primitive cell. On its own mesh of k-points, that structure's gap is 0.3 eV in r²SCAN (a full calculation, which looks between those k-points, may find it up to 1 eV narrower, or closed).", "Another structure of this formula, one from the Materials Project in space group R-3m, lies 6 meV per atom below the crystal.", "The relaxed crystal is itself among the listed phases, one built by analogy with a form of SrGa₂As₂.", "No moments survive from a start with parallel spins.", "The band gap is direct, at the zone-boundary point k = (0.5, 0, −0.5). Here k is in the reciprocal axes of the conventional cell.", "At its size, the gap in r²SCAN is typically 20 to 40% too narrow, by our tests, and can be under half the real one."]}, "run_times": {"relaxation_and_ground_state": ["The learned potential PET-MAD, first guess at the structure, which DFT may not use (20 atoms): 13 s on 4 vCPUs (AMD EPYC).", "r²SCAN single point (20 atoms, 24 k-points, spin-polarised): 40 s on 4 vCPUs (AMD EPYC).", "r²SCAN single point (20 atoms, 84 k-points): 13 s on 16 vCPUs (AMD EPYC).", "r²SCAN relaxation (20 atoms, 24 k-points, 6 steps): 12 s on 16 vCPUs (AMD EPYC).", "r²SCAN single point with band energies, 2 runs (20 atoms, 24 k-points): 16 s (bands at 49 k-points) and 19 s (bands at 53 k-points) on 16 vCPUs (AMD EPYC).", "Together these used 20 vCPU-minutes."]}}